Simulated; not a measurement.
{"formula": "C8H16CuF6N4O4V", "space_group": "P2/c", "property": "band gap and magnetic moments under pressure", "method": {"name": "r²SCAN+rVV10, from cells of slightly less and more volume with the shape and atoms relaxed, at 0 K", "program": "dft", "known_error": "In our tests of r²SCAN on nine mostly stiff crystals without moments, the gap's dE/d ln V was on average 1.0 eV from the measured one and its dE/dP 7 meV per GPa, though a soft crystal's error per GPa can be many times that, and those tests say nothing of a magnet's slopes."}, "notes": ["The remaining notes are on the crystal's structure and ground state.", "Without a U, the gap in r²SCAN+rVV10 of a compound with moments on an open d shell can be several times too narrow.", "r²SCAN+rVV10 can choose the wrong magnetic order, or give one to a crystal that really has none."], "caution": "Some of these results are doubtful; see the notes after them.", "values": {"gap_slope_with_pressure_meV_per_GPa": null, "gap_slope_with_log_volume_eV": null, "least_direct_gap_slope_with_log_volume_eV": null, "log_moment_slope_with_log_volume": null, "hydrostatic_bulk_modulus_GPa": null}, "structure": {"cell": {"a": 8.31, "b": 9.718, "c": 9.62, "beta": 91.9}, "sites": [["N", "4g", 0.0016, 0.1007, 0.1016], ["N", "4g", 0.0036, 0.3974, 0.1002], ["H", "4g", 0.1626, 0.2955, 0.5305], ["H", "4g", 0.1694, 0.4773, 0.7081], ["H", "4g", 0.1851, 0.0084, 0.8116], ["H", "4g", 0.1877, 0.19, 0.9941], ["H", "4g", 0.371, 0.0689, 0.666], ["H", "4g", 0.3717, 0.3512, 0.9502], ["H", "4g", 0.3766, 0.1671, 0.545], ["H", "4g", 0.3803, 0.4709, 0.8478], ["Cu", "2e", 0, 0.2503, 0.25], ["V", "2f", 0.5, 0.2344, 0.25], ["C", "4g", 0.0893, 0.3865, 0.5152], ["C", "4g", 0.0931, 0.4891, 0.6155], ["C", "4g", 0.1014, 0.0047, 0.8952], ["C", "4g", 0.1029, 0.1058, 0.9968], ["O", "4g", 0.3024, 0.131, 0.6115], ["O", "4g", 0.3041, 0.4117, 0.8936], ["F", "2f", 0.5, 0.0423, 0.25], ["F", "2f", 0.5, 0.425, 0.25], ["F", "4g", 0.2786, 0.2359, 0.266], ["F", "4g", 0.4679, 0.2304, 0.0614]], "relaxed_in": "r²SCAN+rVV10", "starting_structure": "a measured one from the Crystallography Open Database"}, "ground_state": {"method": "r²SCAN+rVV10", "program": "dft", "energy_above_hull_meV_per_atom": 207, "band_gap_eV": 0.94, "magnetic_order": "antiferromagnetic", "kind_of_order_is_decided_in_this_method": false}, "notes_on_the_results": {"notes": ["Those differ slightly, which adds to the error of any difference between the runs, and can by itself fail a check.", "Under pressure the cell's shape doesn't follow smoothly, so the numbers that follow may be far off, and don't count as results. With 2% less and more volume (steps of 0.02 in ln V), and the shape and atoms relaxed, in the same magnetic order, the pressure changes by −1.14 and −1.05 GPa, which is a bulk modulus of −2.1 GPa. Each 1% of volume changes a by 0.40%, b by 0.49% and c by 0.17%, and the angles too. The r²SCAN+rVV10 gap changes by +11 meV when squeezed and by −107 meV when stretched. Those make no single slope. The squeezed side alone gives a dE/d ln V of −0.57 eV and the stretched side −5.34, and neither counts as a result. The least direct gap changes by +15 meV when squeezed and by −109 meV when stretched. Those make no single slope. The squeezed side alone gives a dE/d ln V of −0.76 eV and the stretched side −5.45, and neither counts as a result. The integral of the spin density's size, which is 0.06 μB per atom, changes by +0.79% when squeezed and by −0.27% when stretched, so d ln m/d ln V is −0.27.", "Its elastic constants didn't settle whether the structure is mechanically stable, and these results are for it with its symmetry kept.", "The remaining notes are on the crystal's structure and ground state.", "The crystal's relaxation began in space group P4/nbm with 80 atoms in the primitive cell, and didn't keep that symmetry.", "The magnetic order is undecided, since the lowest states are too close to rank with confidence."]}, "run_times": {"this_property": ["r²SCAN+rVV10 relaxation in a fixed cell, 7 runs (160 atoms, 30 k-points, spin-polarised): from 17 min (11 steps) to 50 min (32 steps) on 16 vCPUs, summing to 3.7 h.", "r²SCAN+rVV10 relaxation in a fixed cell, with its SCF unconverged (160 atoms, 30 k-points, spin-polarised): 78 min on 16 vCPUs (AMD EPYC).", "r²SCAN+rVV10 relaxation in a fixed cell (160 atoms, 30 k-points, spin-polarised, 5 steps): 2.4 h on 32 vCPUs (Intel Xeon).", "r²SCAN+rVV10 relaxation in a fixed cell (160 atoms, 30 k-points, spin-polarised, 9 steps): 2.5 h on 16 vCPUs (AMD EPYC).", "r²SCAN+rVV10 single point, 3 runs (80 atoms, spin-polarised): from 1.8 min (48 k-points) to 2.5 min (54 k-points) on 16 vCPUs (AMD EPYC), summing to 6.3 min.", "r²SCAN+rVV10 single point with band energies, 3 runs (80 atoms, bands at 77 k-points, spin-polarised): from 3.8 min (54 k-points) to 4.0 min (48 k-points) on 16 vCPUs (AMD EPYC), summing to 12 min.", "Together these used 202 vCPU-hours."]}}